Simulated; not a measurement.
{"fragment": "SiI4", "formula": "SiI4", "face": "ZrSi₂(021)", "about": "Part of a network of reactions for the thermal atomic layer deposition of ZrSi2 on itself. The slab was cut from the crystal at rev-vdW-DF2's lattice (a = 3.698, b = 14.789, c = 3.674 Å), and is 8.9 Å thick, with its lowest 56% of atoms held and Si outermost. In rev-vdW-DF2 it had the lowest surface energy, by only 2.8%, of 36 endings of 9 low-index faces that aren't polar, each in its smallest cell, at chemical potentials midway between those of the film's equilibria with its two neighbouring solids. In rev-vdW-DF2's tests of this slab with Cl, CO and an adatom, a finer k-mesh than the energies' moved an energy of adsorption by up to 0.02 eV (1.3%), a wider cell (where the site was the same) by 0.03 eV (2.3%), and more held layers by 0.10 eV (7.1%), where the percentages are of those energies' mean size. By rev-vdW-DF2's static energies this ending would take up more Si even at the film's Si-poor limit, so a lone fragment here binds to a face that would probably be partly covered.", "method": "Plane-wave PAW DFT. rev-vdW-DF2 made the structures and vibrations, from starts that learned potentials proposed, and r²SCAN+rVV10, optB88-vdW and RPBE are single points on those structures. optB88-vdW is close kin to rev-vdW-DF2, so their agreement shows little, and RPBE has no dispersion, so it binds large fragments too weakly. A star marks what is adsorbed. Each fragment is alone in its cell on a clean face, where a film that grows is crowded and rough. Energies are electronic, with no zero-point energy unless they say so. The slab is Zr18Si36, with its lowest 30 atoms held, in a cell of 0.92 nm² by 27.5 Å, with a dipole correction. Its k-mesh is 2×2 shifted for structures and 3×3 for energies, which are extrapolated from a Gaussian smearing of 0.2 eV. Each energy had a search for lower electronic states. rev-vdW-DF2's also tested for a magnet, and the other methods have spin only where it found one. Free molecules and solids were relaxed in rev-vdW-DF2 too, in cells and meshes of their own, and each method has one cutoff for them and the slab. Atoms count as bonded within 1.22 times the sum of their covalent radii plus 0.1 Å, and hollows of different stacking aren't told apart. Wavenumbers are with the slab held still, so by the reduced mass the stretch of a bond to one of its atoms is too low, by up to about half where that atom is much the lighter.", "search": "The learned potential PET-MAD relaxed 112 starts, which were made by bringing the free molecule down onto the face, so a form that lies behind a barrier isn't among them. It then tried 96 changes to the lowest. Another learned potential relaxed 144 more starts. DFT relaxed 5 of the proposed structures.", "known_errors": ["Against 9 binding energies of H, O and small molecules on Ru, Rh and Ir, derived from measurements, the mean absolute error was 0.33 eV (29% of the mean size) in rev-vdW-DF2, 0.49 (43%) in r²SCAN+rVV10, 0.33 (29%) in optB88-vdW and 0.29 (25%) in RPBE. In rev-vdW-DF2, all of them were too strong. RPBE's error is mostly that of NH₃ and two alkanes, which it binds too weakly or not at all. In rev-vdW-DF2, 7 differences between them of over 0.2 eV (0.61 on average) were 25% off, and 100% had the right sign. So rev-vdW-DF2 missed our pass mark (0.2 eV and 25%, with differences under 50% off and 85% right in sign). Trends between faces are barely tested. No measured case had a halogen, a precursor or a large ligand, or was on Mo or a compound.", "A random 75 early fragments were searched again, about three times as hard and from another seed. In rev-vdW-DF2 that found a state over 0.1 eV lower (3% of a mean formation energy) in 6 of them, by at most 0.8 eV. The larger ones among them had had about 50 to 65 starts on PET-MAD, where later ones have 112."], "first_starts_that_became_something_else_on_PET-MAD": {"SiI3* + I*": 24, "SiI2* + 2 I*": 3}, "adsorption_energy_eV": {"reaction": "SiI4(g) → SiI4*", "rev-vdW-DF2": -1.67, "r²SCAN+rVV10": -1.5, "optB88-vdW": -1.65, "RPBE": 0.05, "range": "1.72 eV, 141% of their mean size (0.17 eV without RPBE)", "signs": "differ, but only by RPBE's"}, "formation_energy_eV": {"reaction": "4 HI(g) + SiH4(g) → SiI4* + 4 H2(g)", "rev-vdW-DF2": -4.33, "r²SCAN+rVV10": -4.26, "optB88-vdW": -4.39, "RPBE": -2.27, "range": "2.12 eV, 56% of their mean size (0.13 eV without RPBE)", "signs": "agree"}, "desorption": {"about": "Whole, by detailed balance with an ideal gas, assuming that every collision sticks with no barrier, on 15 sites a nm². It may react sooner. The adsorbate's atoms vibrate harmonically on a rigid slab, with imaginary modes and those under 50 cm⁻¹ raised to that, which understates the entropy of what is loosely bound.", "°C": [200, 300, 400], "rev-vdW-DF2_zero_point_change_on_adsorbing_eV": -0.0, "free_energy_of_adsorption_at_10_Pa_eV": {"rev-vdW-DF2": [-0.33, -0.07, 0.19], "r²SCAN+rVV10": [-0.17, 0.09, 0.35], "optB88-vdW": [-0.32, -0.05, 0.21]}, "log10_rate_constant_per_s": {"rev-vdW-DF2": [0.0, 2.9, 4.9], "r²SCAN+rVV10": [1.7, 4.3, 6.1], "optB88-vdW": [0.2, 3.0, 5.0], "range": [1.7, 1.4, 1.2]}, "unbound_at_this_structure_or_too_weakly_bound_for_a_rate_in": ["RPBE"]}, "in_rev-vdW-DF2": {"bonded": "I to 1 Zr (×3); Si to 1 Si", "bonds_to_the_slab_Å": {"I1–Zr(s)": [3.11], "Si2–Si(s)": [2.51], "I4–Zr(s)": [3.09], "I5–Zr(s)": [3.11]}, "own_bonds_Å": {"I1–Si2": 2.67, "Si2–I3": 2.58, "Si2–I4": 2.62, "Si2–I5": 2.67}, "bader_charge_e": -0.61, "bader_charges_e": {"I1": -0.34, "Si2": 0.86, "I3": -0.39, "I4": -0.4, "I5": -0.34}, "work_function_eV": {"clean": 4.95, "with_it": 5.13}, "d_band_centre_of_the_bonded_atoms_when_clean_eV": 1.29, "largest_move_of_a_slab_atom_Å": 0.15, "wavenumbers_cm-1": "23 30 37 38 42 65 72 77 92 95 104 105 246 271 310", "poses_and_their_eV_above_it_on_the_structures_mesh": [["I to 1 Zr (×3); Si to 1 Si", 0.0], ["I to 1 Zr (×3)", 0.61]], "structure_Å": "I1 0.00 0.00 1.84; Si2 -0.10 2.65 2.07; I3 0.03 2.57 4.64; I4 -2.27 4.11 2.11; I5 2.39 3.58 1.84; Zr(s) 0.47 0.03 -1.23; Si(s) -0.17 2.69 -0.44; Zr(s) -2.43 4.22 -0.97; Zr(s) 2.54 3.11 -1.23"}, "doubts": ["Some of these results are doubtful; see the notes after them."], "notes_on_the_results": {"doubts": ["In DFT 3 of its 5 starts didn't stay whole, and the lowest of those became SiI2* + 2 I*, so this minimum may be a high and short-lived one, whose energy is no guide to how strongly the face binds it."]}, "run_times": ["a search for a fragment's poses with the learned potential PET-MAD (59 atoms): 476 s on 16 vCPUs (AMD EPYC).", "relaxations with a learned potential, and not DFT (59 atoms): 21 s on one shared H100.", "rev-vdW-DF2 relaxation of a slab, 6 runs (54 to 59 atoms): 18 to 203 s each on 16 vCPUs (AMD EPYC, Intel Xeon).", "rev-vdW-DF2 single point on a slab, with a search for lower electronic states, 3 runs (54 to 59 atoms): 10 to 330 s each on 16 vCPUs (AMD EPYC, Intel Xeon).", "r²SCAN+rVV10 single point on a slab, with a search for lower electronic states, 2 runs (54 to 59 atoms): 135 to 227 s each on 16 vCPUs (Intel Xeon).", "optB88-vdW single point on a slab, with a search for lower electronic states, 2 runs (54 to 59 atoms): 25 to 75 s each on 16 vCPUs (AMD EPYC, Intel Xeon).", "RPBE single point on a slab, with a search for lower electronic states, 2 runs (54 to 59 atoms): 41 to 42 s each on 16 vCPUs (Intel Xeon).", "rev-vdW-DF2 force constants of an adsorbate by finite differences in the DFT code (59 atoms): 282 s on 16 vCPUs (AMD EPYC)."]}